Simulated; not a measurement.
{"formula": "K2S", "space_group": "Fm-3m", "property": "lattice thermal conductivity", "of": {"temperature_K": 600}, "method": {"name": "the phonons' Boltzmann equation with three-phonon, four-phonon and isotope scattering, and wave-like tunnelling between branches, on forces from r²SCAN+rVV10", "program": "The DFT code, phono3py 4.13 and FourPhonon 1.3, with our own scripts for the force constants", "known_error": "In our tests near 300 K, some in PBEsol, crystals that were too anharmonic for this method or had imaginary modes came out at 0.3 to 4 times the measured value."}, "notes": ["Wavevectors q are in the reciprocal axes of the conventional cell.", "The remaining notes are on the crystal's structure and ground state.", "The gap in r²SCAN+rVV10 is typically 20 to 30% too narrow, by our tests."], "caution": "Some of these results are doubtful; see the notes after them.", "values": {"conductivity_W_per_m_K": null}, "structure": {"cell": {"a": 7.358}, "sites": [["K", "8c", 0.25, 0.25, 0.25], ["S", "4a", 0, 0, 0]], "relaxed_in": "r²SCAN+rVV10", "starting_structure": "a measured one from the Crystallography Open Database"}, "ground_state": {"method": "r²SCAN+rVV10", "program": "dft", "energy_above_hull_meV_per_atom": 0, "magnetic_order": "none"}, "notes_on_the_results": {"notes": ["The conductivity isn't settled, since in displacements as large as thermal motion's at 600 K the cubic forces are 39.3% of the harmonic ones, and we trust force constants of the lattice at rest only up to 30%. The fitted force constants give no imaginary phonon.", "Its phonons' widths are on average 10.0% of their frequencies, where we trust this perturbation theory only up to 8%. Without four-phonon scattering, whose calculated rates are unsure once they are so high, the mean width would be 6.4%. The solution itself came to 2.21 W/(m K), as a mean over directions. That and the figures below may be far off, and count as no values. In our tests, crystals that were too anharmonic mostly came out at 0.4 to 0.9 times their measured conductivities, but CuI at 4 times. The force constants were fitted to the forces in 70 randomly displaced supercells, with Born charges found by perturbation theory with r²SCAN.", "The heat capacity is 1.24 MJ/(m³ K). In displacements as large as classical thermal motion's, the cubic forces are 39% of the harmonic ones. The strongest bonds set that figure, which says little of a loosely held atom. Over all the modes, most of which carry little heat, the phonons' widths are on average 10.0% of their frequencies, and would be 6.4% without four-phonon scattering. Four-phonon collisions make 22% of the scattering of those that carry the heat.", "Half of the heat is carried by phonons below 52 cm⁻¹, and nine tenths below 123, in a spectrum that reaches 241. Half is carried by free paths of over 12 nm, in modes that hold 2.4% of the heat capacity. Half is carried by phonons that are faster than 2.3 km/s, and half by those that live longer than 4.2 ps. These medians follow whichever modes still carry the heat, so more scattering can raise them.", "By frequency, in steps of 20 cm⁻¹ from zero, the shares of the heat are 19, 23, 16, 15, 8, 8 and 8%, with 4% above 140. By branch, counted from the lowest at each wavevector, the first 6 carry 22, 38, 24, 4, 7 and 4%, and the other 3 together 2%.", "These are the 8 modes with the largest shares of the heat on this mesh of 4,913 wavevectors, each with its number of equivalent wavevectors, its frequency, speed and lifetime, and their joint share: branch 2 at q = (2/17, 2/17, 0), ×12, 19 cm⁻¹, 2.4 km/s, 100 ps, 4.3%; branch 1 at q = (1/17, 1/17, 1/17), ×8, 11 cm⁻¹, 2.4 km/s, 120 ps, 3.9%; branch 2 at q = (1/17, 1/17, 1/17), ×8, 11 cm⁻¹, 2.4 km/s, 120 ps, 3.9%; branch 3 at q = (1/17, 1/17, 1/17), ×8, 20 cm⁻¹, 4.2 km/s, 27 ps, 3.0%; branch 3 at q = (2/17, 0, 0), ×6, 24 cm⁻¹, 4.4 km/s, 34 ps, 2.8%; branch 2 at q = (3/17, 3/17, 1/17), ×24, 28 cm⁻¹, 2.4 km/s, 43 ps, 2.7%; branch 2 at q = (3/17, 1/17, 1/17), ×24, 21 cm⁻¹, 2.4 km/s, 22 ps, 1.6%; branch 3 at q = (3/17, 1/17, 1/17), ×24, 38 cm⁻¹, 4.3 km/s, 6.4 ps, 1.5%. The modes nearest Γ also stand for the longer waves that the mesh misses, so their shares, and those of the lowest frequencies, depend on the mesh. The four-phonon rates are sampled at random, so the lifetime and share of a mode that is scattered mostly that way can be far off.", "It would be 32% higher without four-phonon scattering, the same with one isotope of each element, and 3% lower by relaxation times, which treat every collision as resisting the flow. Tunnelling between modes gives 7% of it, or 0.16 W/(m K), which is left out of the shares of the heat above. Our own correction for the longest sound waves, which phono3py's mesh samples poorly, gives 8% of the conductivity. In grains of 100 nm, whose walls scatter every phonon, it is 1.71 W/(m K), or 77% as much. That includes 0.15 W/(m K) of tunnelling, which was calculated again with the walls' scattering added to the modes' widths. Of the heat in those grains, tunnelling aside, half is carried below 64 cm⁻¹ and nine tenths below 128, and the lowest three branches carry 78%. Tunnelling isn't calculated again for the mean values without four-phonon scattering and with one isotope of each element, but is held at 0.16 W/(m K).", "By the fitted force constants, the lowest optical mode at Γ is 130 cm⁻¹, with 100% of its kinetic energy on K; and the lowest mode of the waves that double the cell, at L, is 67 cm⁻¹, moving the atoms mostly across the wavevector, with 67% of its kinetic energy on K and 33% on S. A mode can be low because its atoms are heavy, so these shares needn't show which atom is held most loosely.", "At 600 K its phonons are strongly damped. Heat then also shifts their frequencies, which is left out, and can change the value by a third or more.", "A separate calculation of its harmonic spectrum, by frozen waves, found no imaginary mode at its own wavevectors."]}, "run_times": {"this_property": ["Drawing of randomly displaced supercells: 1 s on 4 vCPUs (AMD EPYC).", "r²SCAN+rVV10 single point, 48 runs: from 5 s (27 atoms, 2×2×2 k-mesh) to 17 s (30 atoms, 30 k-points) on 16 vCPUs (AMD EPYC), summing to 6.4 min.", "r²SCAN+rVV10 single point, 26 runs: from 9 s (18 atoms, 2×2×2 k-mesh) to 16 s (21 atoms, 12 k-points) on 4 vCPUs (AMD EPYC), summing to 5.4 min.", "r²SCAN DFPT permittivity and Born charges with their ground state (3 atoms, 5×5×5 k-mesh, further k-points of its own for the field's response): 7 s on 4 vCPUs (AMD EPYC).", "phono3py and FourPhonon, phonon Boltzmann transport with three-phonon scattering and randomly sampled four-phonon processes, after a fit of force constants to given forces (3 atoms, 4,913 three-phonon q-points): 82 s on 16 vCPUs (AMD EPYC).", "Together these used 2.4 vCPU-hours."]}}